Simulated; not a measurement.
{"subject": "A step of wet etching: the Si–Si bond of Si(SiH₃)F₂–SiH₃, attacked in water by F⁻, with no further water molecules", "context": "The cluster is a free molecule that stands for one site of silicon, with no lattice to hold it. The etchant is met in ammonium fluoride and buffered HF. Clusters and etchants are crossed systematically, so this needn't be a workable etch, and one step's rate isn't a film's etch rate.", "cluster_smiles": "F[Si:1](F)([SiH3])[SiH3:2]", "etchant_smiles": "[F-:3]", "numbered_atoms": "1 is the centre, 2 leaves it, and 3 or an atom like it attacks. Protons on N, O, S and halogens are free to move, so the names are of the starting forms.", "total_charge": -1, "method": {"search": "A learned potential (OrbMol-v2), with a correction for the solvent that we fitted to DFT, searched at random for the complexes, intermediates and saddles, with protons passing directly or by way of the other molecules. It kept only paths on which the named etchant breaks the named bond, though a water may bind the centre too, and which leave the cluster's other bonds whole. So an attack by another of the molecules, on another bond or on a capping group may be faster. Most of that search ran on a quicker network that we taught to copy the potential, which then refined the lowest. All structures are closed shells, so no path by way of radicals, or of the solid's own electrons and holes, was searched.", "structures_and_vibrations": "B3LYP-D4 in PySCF, in a C-PCM continuum of water with SMD's radii (but at least 2 Å for metals), then converged the lowest candidates, followed each saddle downhill to both its ends by relaxations in short steps, and gave the vibrations, by differences of its forces. Its basis is def2-SVP on H to F, and def2-TZVP on heavier atoms without the main groups' f functions, with diffuse functions on N, chalcogens and halogens. Every structure, vibration and energy here is from DFT or beyond. ", "energies": "Final energies are single points by PySCF, in the def2-TZVPD basis with density fitting, in SMD's continuum of water at 25 °C, with SMD18's radii for Br and I and at least 2 Å for each metal. Elements past Kr have def2's scalar-relativistic core potentials, and there is no other relativity, no spin–orbit coupling and no counterpoise correction. The second continuum is C-PCM, with 1.2 times the van der Waals radii (1.32 Å for H, and at least 2.4 Å for metals) and no surface tensions. The values in a vacuum are on the same structures. There most ions with two or more negative charges don't bind their last electrons, which only the basis holds in. CCSD(T) is a composite estimate of its basis limit in a vacuum, with ωB97M-V's solvation energy added: Hartree–Fock in quadruple zeta, MP2's correlation extrapolated from triple and quadruple zeta (both by PySCF), and Psi4's DLPNO-CCSD(T) less its local MP2 in triple zeta, with its normal cut-offs, but for a tight one on pairs and looser ones on triples. The bases are jun-cc-pV(n+d)Z for H, B to F and Al to Cl, cc-pwCVnZ for the d block, and aug-cc-pwCVnZ less its highest diffuse shell for the heavier p block, with core potentials from Cu on. The d block's outer cores and the heavier p block's d shells are correlated, and other cores are frozen. On 14 small reactions of ours, the local approximation was 0.014 eV (0.6% of their mean size) from canonical CCSD(T) on average, and at most 0.04 eV (3%), and bound every complex a little too weakly.", "charges_and_bond_orders": "Charges, Wiberg's bond orders (both in intrinsic atomic orbitals) and frontier levels are ωB97M-V's in SMD. Atoms are numbered by their lines in that point's own structure, and angles are in degrees.", "free_energies": "A free energy adds to each method's energy the zero-point and thermal terms of a rigid rotor and harmonic oscillator, with Grimme's free-rotor entropy for soft modes, at 1 mol/L. Each state is the lowest arrangement that was found for it, with no symmetry number or entropy of conformers, so values are for one bond. Changes of conformer and of hydrogen bonds, the moves of protons away from an intermediate's centre or within the reactants' and products' complexes, and a metal's uptake of water are all taken to be fast.", "barriers_and_rates": "The barrier is the largest rise in free energy along the path, from the separate reactants, their complex, or any intermediate that is reached before that rise's top. B3LYP-D4, with estimated thermal terms, judges which minima off the path are so reached. But where such a minimum seemed deep enough to raise the barrier, and its way in lay within about 30 kJ/mol of that top, ωB97M-V at 25 °C settles it for all methods. Every method's barrier is along the path that is lowest by ωB97M-V, which needn't be its own lowest. Rates are Eyring's, with no tunnelling or recrossing. The continuum is that of pure water at 25 °C at every temperature, which is a rough stand-in for a hot or concentrated bath, and its own entropy is counted in the energy. Bringing molecules together costs a gas's entropy here, so a barrier from the separate reactants probably grows too fast with temperature, by roughly 15 kJ/mol in 100 K, and these rates give no reliable activation energy."}, "known_errors": "These calculations missed their check against measurements, in every method. On 31 measured rates of molecules in water, ωB97M-V's barriers are 13 kJ/mol (17%) off on average, which is over a hundredfold in rate. It orders 49 of 53 clearly different pairs of molecules' rates rightly, but its differences are about as far off as the measured ones are large. Against 19 etch rates of Si, Ge and their compounds, each taken as one site's barrier, it's 27 kJ/mol (30%) off, and orders only 16 of 21 clear pairs rightly, so it doesn't predict selectivities. Its 22 activation energies are 30 kJ/mol (51%) too low on average. No molecule tested an oxidation, fluoride's attack on Si, or any bond of Si or Ge but Si–O, and nothing tested HfO₂, ZrO₂, a low-k film or any III–V compound but AlN. For Si–Si and Si–H bonds, ωB97M-V's barriers are 4 kJ/mol (5%) off on average against five etch rates of silicon, in baths with no oxidant. The continuum alone hydrates a small ion too weakly, so with few waters the separate reactants lie too high, by tens of kJ/mol where there are none, and the levels above them are too low. The barrier can still be much higher, with so little water to carry a proton or hydrate the group that leaves. In our own tests, three new searches in place of the one, with an earlier and less thorough way of following them up, moved 102 barriers by 4 kJ/mol (6%) on average, 13 of them by over 10, and by at most 26. Converging and vibrating the structures again in a triple-zeta basis on every atom moved 21 smaller cases' barriers by 1.2 kJ/mol (1.4%) on average, and by at most 4. The forces leave out the grid's response. Adding it, on a finer grid, moved 34 structures' free energies by 0.3 kJ/mol on average (0.4% of a typical barrier), and by at most 3.", "separate_reactants": {"about": "The zero of every level is the cluster alone at 1 mol/L, and the etchant together with its waters at 1 mol/L, each in the continuum.", "cluster": {"centre": "Si2", "centre's_charge": 1.17, "centre's_neighbours": [{"atoms": "Si2–Si5", "group": "SiH₃, which leaves", "length_ang": 2.356, "bond_order": 0.94, "charge": 0.35}, {"atoms": "Si2–F1", "group": "F", "length_ang": 1.63, "bond_order": 0.62, "charge": -0.58, "hydrogen_bonds_accepted": 0, "angle_from_the_leaving_atom": 108}, {"atoms": "Si2–F3", "group": "F", "length_ang": 1.63, "bond_order": 0.62, "charge": -0.58, "hydrogen_bonds_accepted": 0, "angle_from_the_leaving_atom": 108}, {"atoms": "Si2–Si4", "group": "SiH₃", "length_ang": 2.356, "bond_order": 0.94, "charge": 0.35, "angle_from_the_leaving_atom": 120}], "highest_filled_eV": -9.652, "lowest_empty_eV": 0.825}, "etchant_with_its_waters": {"molecules": "F⁻", "highest_filled_eV": -10.196}}, "mechanism": "associative: the centre takes a new group, and the bond breaks afterwards", "lowest_path_found": [{"point": "the reactants' complex", "molecules": "Si₃H₆F₂ + F⁻", "free_energy_at_25_C_kJ_per_mol": {"ωB97M-V": 16.3, "PBE0-D3(BJ)": 16.8, "r²SCAN-D4": 14.9, "LC-ωPBE-D3(BJ)": 17.6, "CCSD(T)": 16.5, "ωB97M-V in C-PCM": 16.4}, "energy_without_thermal_terms_by_ωB97M-V_kJ_per_mol": -3.5, "centre": "Si2", "centre's_charge": 1.17, "centre's_neighbours": [{"atoms": "Si2–Si5", "group": "SiH₃, which leaves", "length_ang": 2.356, "bond_order": 0.94, "charge": 0.35}, {"atoms": "Si2–F1", "group": "F", "length_ang": 1.631, "bond_order": 0.62, "charge": -0.59, "hydrogen_bonds_accepted": 0, "angle_from_the_leaving_atom": 108}, {"atoms": "Si2–F3", "group": "F", "length_ang": 1.63, "bond_order": 0.62, "charge": -0.59, "hydrogen_bonds_accepted": 0, "angle_from_the_leaving_atom": 108}, {"atoms": "Si2–Si4", "group": "SiH₃", "length_ang": 2.356, "bond_order": 0.94, "charge": 0.35, "angle_from_the_leaving_atom": 121}]}, {"point": "held point 1", "what": "No lower saddle was found for this part, in which Si2–F6 forms. In its place this is the structure relaxed with Si2–F6 held apart, from which DFT falls to the bonded side when it's let go.", "force_left_on_that_bond_eV_per_ang": 0.13, "free_energy_at_25_C_kJ_per_mol": {"ωB97M-V": 17.1, "PBE0-D3(BJ)": 19.7, "r²SCAN-D4": 14.8, "LC-ωPBE-D3(BJ)": 20.7, "CCSD(T)": 18.4, "ωB97M-V in C-PCM": 17.7}, "energy_without_thermal_terms_by_ωB97M-V_kJ_per_mol": -6.9, "centre": "Si2", "centre's_charge": 1.17, "centre's_neighbours": [{"atoms": "Si2–Si5", "group": "SiH₃, which leaves", "length_ang": 2.356, "bond_order": 0.94, "charge": 0.35}, {"atoms": "Si2–F1", "group": "F", "length_ang": 1.633, "bond_order": 0.61, "charge": -0.59, "hydrogen_bonds_accepted": 0, "angle_from_the_leaving_atom": 107}, {"atoms": "Si2–F3", "group": "F", "length_ang": 1.63, "bond_order": 0.62, "charge": -0.59, "hydrogen_bonds_accepted": 0, "angle_from_the_leaving_atom": 109}, {"atoms": "Si2–Si4", "group": "SiH₃", "length_ang": 2.36, "bond_order": 0.94, "charge": 0.36, "angle_from_the_leaving_atom": 120}, {"atoms": "Si2–F6", "group": "F", "length_ang": 3.676, "bond_order": 0, "charge": -0.97, "hydrogen_bonds_accepted": 0, "angle_from_the_leaving_atom": 84}]}, {"point": "intermediate 1", "what": "an adduct", "molecules": "Si₃H₆F₃⁻", "free_energy_at_25_C_kJ_per_mol": {"ωB97M-V": -93.5, "PBE0-D3(BJ)": -87.6, "r²SCAN-D4": -97.7, "LC-ωPBE-D3(BJ)": -84.9, "CCSD(T)": -89.5, "ωB97M-V in C-PCM": -94.5}, "energy_without_thermal_terms_by_ωB97M-V_kJ_per_mol": -123.4, "centre": "Si2", "centre's_charge": 1.25, "centre's_neighbours": [{"atoms": "Si2–Si5", "group": "SiH₃, which leaves", "length_ang": 2.358, "bond_order": 0.91, "charge": 0.29}, {"atoms": "Si2–F1", "group": "F", "length_ang": 1.664, "bond_order": 0.57, "charge": -0.61, "hydrogen_bonds_accepted": 0, "angle_from_the_leaving_atom": 117}, {"atoms": "Si2–F3", "group": "F", "length_ang": 1.755, "bond_order": 0.45, "charge": -0.67, "hydrogen_bonds_accepted": 0, "angle_from_the_leaving_atom": 89}, {"atoms": "Si2–Si4", "group": "SiH₃", "length_ang": 2.357, "bond_order": 0.91, "charge": 0.29, "angle_from_the_leaving_atom": 125}, {"atoms": "Si2–F6", "group": "F", "length_ang": 1.758, "bond_order": 0.44, "charge": -0.67, "hydrogen_bonds_accepted": 0, "angle_from_the_leaving_atom": 92}]}, {"point": "held point 2", "what": "No lower saddle was found for this part, in which Si2–Si5 breaks. In its place this is the structure relaxed with Si2–Si5 held apart, from which DFT falls to the bonded side when it's let go.", "force_left_on_that_bond_eV_per_ang": 0.13, "free_energy_at_25_C_kJ_per_mol": {"ωB97M-V": -27.6, "PBE0-D3(BJ)": -13.5, "r²SCAN-D4": -26.4, "LC-ωPBE-D3(BJ)": 4.2, "CCSD(T)": -27.8, "ωB97M-V in C-PCM": -28.8}, "energy_without_thermal_terms_by_ωB97M-V_kJ_per_mol": -46.8, "centre": "Si2", "centre's_charge": 1.68, "centre's_neighbours": [{"atoms": "Si2–Si5", "group": "SiH₃, which leaves", "length_ang": 4.616, "bond_order": 0, "charge": -0.4}, {"atoms": "Si2–F1", "group": "F", "length_ang": 1.604, "bond_order": 0.65, "charge": -0.58, "hydrogen_bonds_accepted": 0, "angle_from_the_leaving_atom": 79}, {"atoms": "Si2–F3", "group": "F", "length_ang": 1.606, "bond_order": 0.64, "charge": -0.58, "hydrogen_bonds_accepted": 0, "angle_from_the_leaving_atom": 170}, {"atoms": "Si2–Si4", "group": "SiH₃", "length_ang": 2.339, "bond_order": 0.93, "charge": 0.34, "angle_from_the_leaving_atom": 58}, {"atoms": "Si2–F6", "group": "F", "length_ang": 1.604, "bond_order": 0.65, "charge": -0.58, "hydrogen_bonds_accepted": 0, "angle_from_the_leaving_atom": 83}]}, {"point": "the products' complex", "molecules": "Si₂H₃F₃ + SiH₃⁻", "free_energy_at_25_C_kJ_per_mol": {"ωB97M-V": -32.3, "PBE0-D3(BJ)": -19.9, "r²SCAN-D4": -33.7, "LC-ωPBE-D3(BJ)": -0.6, "CCSD(T)": -29.9, "ωB97M-V in C-PCM": -31.3}, "energy_without_thermal_terms_by_ωB97M-V_kJ_per_mol": -52.9, "centre": "Si2", "centre's_charge": 1.65, "centre's_neighbours": [{"atoms": "Si2–Si5", "group": "SiH₃, which leaves", "length_ang": 3.812, "bond_order": 0.05, "charge": -0.33}, {"atoms": "Si2–F1", "group": "F", "length_ang": 1.608, "bond_order": 0.64, "charge": -0.58, "hydrogen_bonds_accepted": 0}, {"atoms": "Si2–F3", "group": "F", "length_ang": 1.606, "bond_order": 0.64, "charge": -0.58, "hydrogen_bonds_accepted": 0}, {"atoms": "Si2–Si4", "group": "SiH₃", "length_ang": 2.325, "bond_order": 0.93, "charge": 0.36}, {"atoms": "Si2–F6", "group": "F", "length_ang": 1.622, "bond_order": 0.62, "charge": -0.59, "hydrogen_bonds_accepted": 0}], "imaginary_modes_counted_as_real_per_cm": ["20i"]}], "barrier": {"at_25_C_kJ_per_mol": {"ωB97M-V": 65.9, "PBE0-D3(BJ)": 74.0, "r²SCAN-D4": 71.3, "LC-ωPBE-D3(BJ)": 89.0, "CCSD(T)": 61.7, "ωB97M-V in C-PCM": 65.7}, "range_over_the_methods_kJ_per_mol": 27.3, "that_range_as_percent_of_ωB97M-V's_barrier": 41, "by_ωB97M-V_it_runs": "from intermediate 1 to held point 2", "its_parts_by_ωB97M-V_kJ_per_mol": {"energy_in_a_vacuum": 94.8, "the_continuum": -18.1, "zero_point_energy": -6.9, "thermal_enthalpy": 1.0, "minus_T_times_entropy": -4.8}, "the_same_rise_by_the_structures'_B3LYP-D4_kJ_per_mol": 86.9}, "rates": [{"celsius": 25, "barrier_by_ωB97M-V_kJ_per_mol": 65.9, "log10_of_the_rate_per_second_with_1_mol_per_L_of_etchant": {"ωB97M-V": 1.2, "PBE0-D3(BJ)": -0.2, "r²SCAN-D4": 0.3, "LC-ωPBE-D3(BJ)": -2.8, "CCSD(T)": 2.0, "ωB97M-V in C-PCM": 1.3}}, {"celsius": 80, "barrier_by_ωB97M-V_kJ_per_mol": 65.2, "log10_of_the_rate_per_second_with_1_mol_per_L_of_etchant": {"ωB97M-V": 3.2, "PBE0-D3(BJ)": 2.0, "r²SCAN-D4": 2.4, "LC-ωPBE-D3(BJ)": -0.2, "CCSD(T)": 3.8, "ωB97M-V in C-PCM": 3.2}}], "net_reaction": {"about": "That bond's reaction with the neutral reagent, between separate molecules in the continuum with no explicit water, each at 1 mol/L but for water, which is pure. Against eight measured equilibria, ωB97M-V's net reactions are 28 kJ/mol (109%) too favourable for the four in which HF replaces a borate's OH, and 6 (47%) off on average for the rest. Against the NBS tables (Wagman et al., J. Phys. Chem. Ref. Data 11, Suppl. 2, 1982), ωB97M-V in SMD hydrates a lone HF 14 kJ/mol (43%) too weakly, and a water 4 kJ/mol (16%) too strongly, which by itself makes the side with HF too high.", "smiles": "F + F[Si](F)([SiH3])[SiH3] >> F[Si](F)(F)[SiH3] + [SiH4]", "free_energy_at_25_C_kJ_per_mol": {"ωB97M-V": -158.3, "PBE0-D3(BJ)": -135.7, "r²SCAN-D4": -154.2, "LC-ωPBE-D3(BJ)": -142.3, "CCSD(T)": -155.2, "ωB97M-V in C-PCM": -159.9}, "energy_without_thermal_terms_by_ωB97M-V_kJ_per_mol": -152.3}, "starts_in_the_search": 13037, "doubts": ["Some of these results are doubtful; see the notes after them."], "series": ["Si–SiH₃, with F or SiH₃ on the centre, in which what changes is the number of SiH₃ groups on the centre", "Si(SiH₃)–SiH₃, with H or F on the centre, in which what changes is the number of F groups on the centre", "Si(SiH₃)–SiH₃, with OH or F on the centre, in which what changes is the number of F groups on the centre", "MF₂ with two M′H₃ groups, one of which leaves, in which what changes is the elements M and M′", "Si(SiH₃)F₂–SiH₃ with each etchant"], "structures_ang": {"the separate cluster": ["F 0.910 0.989 1.767", "Si 0.670 0.075 0.439", "F 2.112 -0.649 0.212", "Si 0.292 1.518 -1.384", "Si -0.909 -1.588 0.980", "H 1.452 2.432 -1.536", "H -0.944 2.298 -1.127", "H 0.124 0.700 -2.611", "H -2.196 -0.929 1.316", "H -0.420 -2.374 2.141", "H -1.090 -2.474 -0.197"], "the reactants' complex": ["F -2.477 0.128 0.218", "Si -0.935 0.618 0.019", "F -1.074 2.234 -0.151", "Si -0.168 -0.262 -2.028", "Si 0.222 0.204 2.029", "F 3.098 -1.956 -0.069", "H -1.095 0.164 -3.107", "H 1.197 0.254 -2.297", "H -0.143 -1.742 -1.934", "H 1.597 0.750 1.914", "H -0.499 0.870 3.144", "H 0.276 -1.261 2.262"], "held point 1": ["F 0.700 -1.793 -1.489", "Si 0.455 -0.366 -0.733", "F 1.226 0.689 -1.706", "Si -1.860 0.090 -0.770", "Si 1.603 -0.479 1.321", "F -0.588 2.941 0.486", "H -2.156 1.231 -1.668", "H -2.347 0.348 0.605", "H -2.543 -1.125 -1.294", "H 2.984 -0.977 1.089", "H 1.647 0.863 1.950", "H 0.876 -1.423 2.209"], "intermediate 1": ["F 1.232 -2.016 0.255", "Si 0.364 -0.608 0.071", "F -0.303 -1.240 -1.425", "Si 1.435 1.177 -1.034", "Si -1.821 -0.555 0.955", "F 1.058 -0.011 1.571", "H 0.958 2.482 -0.491", "H 1.233 1.225 -2.510", "H 2.909 1.142 -0.796", "H -2.562 -1.822 0.682", "H -1.900 -0.308 2.423", "H -2.603 0.533 0.297"], "held point 2": ["F 0.929 0.861 -2.456", "Si -0.444 1.280 -1.740", "F -1.392 1.751 -2.948", "Si -1.416 -0.393 -0.426", "Si 1.839 -0.704 1.747", "F -0.106 2.631 -0.944", "H -2.834 -0.480 -0.859", "H -0.716 -1.665 -0.699", "H -1.335 0.005 0.995", "H 1.163 -0.106 2.988", "H 1.176 -2.082 1.875", "H 3.137 -1.098 2.468"], "the products' complex": ["F 1.945 0.709 0.894", "Si 0.623 1.253 0.159", "F -0.471 1.554 1.296", "Si -0.091 0.162 -1.765", "Si -0.515 -2.166 1.400", "F 1.085 2.756 -0.241", "H 0.835 -0.963 -2.027", "H -1.476 -0.312 -1.549", "H -0.056 1.114 -2.907", "H 0.078 -1.020 0.550", "H -0.046 -1.555 2.729", "H -1.912 -1.532 1.462"]}, "notes_on_the_results": {"doubts": ["The highest point of the climb is held point 2, and no saddle, so the barrier is only a rough one."]}, "run_times": ["search by a learned potential (OrbMol-v2) plus a model of solvation, 2 runs (11 to 12 atoms): 17 to 809 s each on 16 vCPUs (AMD EPYC).", "convergence of saddles, with the descents to their ends, by B3LYP-D4 in C-PCM water, in PySCF, 2 runs (12 atoms): 226 to 325 s each on 4 vCPUs (AMD EPYC).", "relaxation of the lowest candidates by B3LYP-D4 in C-PCM water, in PySCF, 8 runs (1 to 12 atoms): 10 to 221 s each on 4 vCPUs (AMD EPYC).", "vibrations by B3LYP-D4 in C-PCM water, in PySCF, 9 runs (2 to 12 atoms): 7 to 309 s each on 4 vCPUs (AMD EPYC, Intel Xeon).", "search by a learned potential (OrbMol-v2) plus a model of solvation, 3 runs (2 to 8 atoms): 11 to 22 s each on 4 vCPUs (AMD EPYC).", "def2-TZVPD single points in PySCF, in four functionals in SMD water, and in ωB97M-V also in C-PCM and a vacuum, 10 runs (1 to 12 atoms): 8 to 152 s each on 4 vCPUs (AMD EPYC)."]}